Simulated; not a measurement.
{"formula": "TiRh3", "space_group": "Pm-3m", "property": "optical response and colour of a metal", "method": {"name": "r²SCAN", "program": "dft", "known_error": "In our tests on 21 metals, its reflectance near 633 nm missed the measured one by 4 percentage points in the median, but by 19 to 28 in copper, TiN and AuAl₂, and in an earlier test by 38 in VN."}, "notes": ["The spectrum is that of independent particles, without local fields or spin–orbit coupling. The free electrons' damping isn't calculated, but taken as 0.1 eV. The transitions between bands are smeared by 0.1 eV, and their lifetimes, which would smooth peaks and dips, are left out.", "A reflectance is a flat surface's at normal incidence, and the colour is that of its mirror reflection in daylight. They and ε are means over polarisations. The film is free-standing and has that mean ε, and the sunlight is AM1.5G. The sphere is far smaller than the wavelength, and a value for a range is a mean over photon energy. The dip is the lowest clear local minimum from 390 to 750 nm, and its place is only rough.", "The lowest plasmon is taken as the first energy at which ε₁ rises through zero with an ε₂ under 2, or under 5 if that zero is sharp. The strongest peak of energy loss can lie far higher. Over 8 eV ε₁ often grazes zero, so the plasmon can be many eV wide, and another zero could have counted. Its energy hasn't been tested against measurement."], "caution": "The crystal's structure or ground state is in some doubt; see the notes after the results.", "values": {"unscreened_plasma_energy_of_free_electrons_eV": 6.19, "lowest_plasmon_eV": 9.71, "interband_onset_eV": null, "reflectance_percent": {"450 nm": 73, "550 nm": 65, "633 nm": 66, "650 nm": 67}, "permittivity_at_633_nm": {"ε1": -1.6, "ε2": 43}, "dip_in_reflectance": {"wavelength_nm": 510, "reflectance_percent": 63}, "interband_ε2": {"0.5 eV": 30, "0.75 eV": 34, "1 eV": 55, "1.25 eV": 45, "1.5 eV": 44, "2 eV": 42, "3 eV": 29, "5 eV": 6.5}, "plasmonic_quality_−ε1/ε2_at_633_nm": 0.04, "colour_CIELAB": {"L*": 84, "a*": 4, "b*": -5, "C*": 6}, "sunlight_absorbed_by_an_opaque_piece_percent": 33, "daylight_through_a_10_nm_film_percent": 9, "absorption_of_a_small_sphere_in_water_um2_per_um3": {"400 to 700 nm": 6.4, "700 to 1350 nm": 2.9}, "mean_interband_ε2_from_800_to_2500_nm": 43}, "structure": {"cell": {"a": 3.821}, "sites": [["Ti", "1a", 0, 0, 0], ["Rh", "3c", 0, 0.5, 0.5]], "relaxed_in": "r²SCAN", "starting_structure": "a measured one from the Crystallography Open Database"}, "ground_state": {"method": "r²SCAN", "program": "dft", "energy_above_hull_meV_per_atom": 0, "magnetic_order": "none"}, "notes_on_the_results": {"notes": ["The mean ε₁ first rises through zero at 0.76 eV, but with an ε₂ of 44 that is too damped to count as a plasmon. The lowest zero that is sharp, or has little loss, is the plasmon at 9.71 eV.", "Up to 8 eV, the mean ε₂ of the transitions between bands has local peaks of 55 at 1.0 eV, 51 at 1.8 eV and 48 at 2.6 eV. It is already over 1 at 0.3 eV, the lowest energy that is looked at, so no onset is given. A clear window, in which it stays under 1 just above the plasmon, is looked for only where the plasmon lies under 5 eV.", "Between 0.5 and 5 eV, a small sphere of it in water absorbs with its most prominent peak at 2.40 eV, where its cross-section for each volume is 7.0 μm² per μm³ and ε is 0.34 + 36i. By 5 eV that cross-section has risen further, to 61. The sphere's plasmon needs ε₁ near −3.5 and a small ε₂.", "The remaining notes are on the crystal's structure and ground state.", "Learned potentials relaxed some other structures of this formula and put them higher, and DFT didn't calculate them, so one may still be lower."]}, "run_times": {"this_property": ["r²SCAN single point with independent-particle optics (4 atoms, 11×11×11 k-mesh, 39 empty bands): 3.8 min on 4 vCPUs (Intel Xeon)."]}}